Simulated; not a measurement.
{"formula": "Tl2YNpCl8", "space_group": "P2/m", "property": "relaxed structure and formation energy", "method": {"name": "r²SCAN+U (U = 1 eV on Np)", "program": "dft", "known_error": "On 18 oxides and halides of Np and Pu in our tests, each left out of the fit of its elements' energies, it missed measured formation enthalpies by 0.04 eV per atom on average, but, partly against estimated enthalpies, it put some halides 0.05 to 0.27 too low."}, "notes": ["A learned potential took the relaxation's first steps, and DFT finished it. No distortion of lower symmetry was looked for, except any that an order of spins or orbitals brings, so the crystal may be unstable against one.", "The values with spin–orbit coupling rest on a further run, with no atom moved and the spins started along c. All the others leave it out.", "The hull is built from a list of measured and predicted phases of these elements, in the same method. Most of those were relaxed by a learned potential and then loosely by DFT, which in a few left the potential's cell as it was.", "The energies of the metals with a U, and of O₂, F₂ and Cl₂, each have a shift that is fitted to measured formation enthalpies.", "In our tests on halides, partly against estimated enthalpies, the method favoured trivalent Np too much, by up to 0.25 eV per atom, which bears on the energy above the hull.", "A label such as Cl1 counts that element's sites, in the structure's order.", "Our list of phases has no other structure of this formula, so none was compared.", "The moments on neptunium are the spins alone, without the orbital moment, which opposes the spin and is usually as large or larger. The real moments on neptunium, and their order, may be quite different, or they may vanish.", "Neptunium has no stable isotope, so this crystal is radioactive.", "The formation energy isn't corrected for spin–orbit coupling.", "In our tests on NpO₂ and PuO₂, the gap in r²SCAN+U was 0.9 to 1.4 eV too narrow (against the measured gaps in McCleskey et al., J. Appl. Phys. 113, 013515, 2013).", "With spin–orbit coupling a gap in r²SCAN+U is usually too narrow, so it needn't be nearer the real one than the gap without.", "r²SCAN+U can choose the wrong magnetic order, or give one to a crystal that really has none."], "caution": "Some of these results are doubtful; see the notes after them.", "structure": {"cell": {"a": 6.423, "b": 8.404, "c": 7.516, "beta": 90.63}, "sites": [["Tl", "2i", 0, 0.2431, 0], ["Y", "1g", 0.5, 0, 0.5], ["Np", "1h", 0.5, 0.5, 0.5], ["Cl", "2m", 0.2877, 0, 0.2061], ["Cl", "2n", 0.2704, 0.5, 0.1958], ["Cl", "4o", 0.2673, 0.2415, 0.6253]], "relaxed_in": "r²SCAN+U (U = 1 eV on Np)", "before_relaxation": {"source": "a calculated one from the Alexandria database", "space_group": "P2/m", "cell": {"a": 6.837, "b": 8.449, "c": 7.323, "beta": 92.23}, "sites": [["Tl", "2i", 0, 0.245, 0], ["Y", "1g", 0.5, 0, 0.5], ["Np", "1h", 0.5, 0.5, 0.5], ["Cl", "2m", 0.2841, 0, 0.1997], ["Cl", "2n", 0.275, 0.5, 0.1926], ["Cl", "4o", 0.2862, 0.2433, 0.6296]]}}, "values": {"formation_energy_eV_per_atom": -2.035, "energy_above_hull_meV_per_atom": 83, "band_gap_eV": 2.72, "gap_is_direct": false, "least_direct_gap_eV": 2.77, "density_g_per_cm3": 4.17, "volume_Å3_per_atom": 33.81, "magnetic_order": "ferromagnetic", "kind_of_order_is_decided_in_this_method": false, "net_moment_μB_per_formula_unit": 4.0, "band_gap_with_spin_orbit_eV": 2.42, "dimensions_of_bonding": 3, "is_polar": false, "nearest_neighbours_Å": {"Y–Cl": 2.58, "Np–Cl": 2.71, "Tl–Cl": 3.13}, "neighbours": {"Tl": "6 Cl (2 at 3.13, 2 at 3.15 and 2 at 3.31 Å) [TlCl₆ octahedron, angles 83 to 99°]", "Y": "6 Cl (2 at 2.58 and 4 at 2.70 Å) [YCl₆ octahedron, angles 82 to 98°]", "Np": "6 Cl (2 at 2.71 and 4 at 2.81 Å) [NpCl₆ octahedron, angles 79 to 101°]", "Cl1": "1 Y at 2.58 Å and 2 Tl at 3.15 Å", "Cl2": "1 Np at 2.71 Å and 2 Tl at 3.13 Å", "Cl3": "1 Y at 2.70 Å, 1 Np at 2.81 Å and 1 Tl at 3.31 Å"}, "lowest_mixture_of_other_formulas": [{"formula": "Tl2YCl5", "space_group": "Pnma", "share_of_atoms": 0.667, "formation_energy_eV_per_atom": -1.946, "structure_is_from": "Alexandria"}, {"formula": "NpCl3", "space_group": "P6_3/m", "share_of_atoms": 0.333, "formation_energy_eV_per_atom": -2.461, "structure_is_from": "the Materials Project"}], "energy_above_that_mixture_meV_per_atom": 83}, "notes_on_the_results": {"notes": ["The lowest orders that were compared lie within 1 meV per magnetic atom of each other, so in this method the crystal would order only below about 10 K, if at all, unless other pairs of spins couple more strongly.", "Through its 6 Cl, Tl shares edges with 2 Tl, and corners with 4 Y and 4 Np. Through its 6 Cl, Y shares edges with 2 Np, and corners with 8 Tl. Through its 6 Cl, Np shares edges with 2 Y, and corners with 8 Tl.", "The formation energy is relative to hcp Tl, hcp Y (ferromagnetic in r²SCAN, unlike the real metal; the moments lower that metal by about 40 meV per Y atom), Np's fitted energy and Cl₂'s fitted energy.", "The magnetic order is undecided, since the lowest states are too close to rank with confidence.", "Occupations of the f shells' natural orbitals, out of 1 for each spin, with U = 1 eV on Np: Np, majority 1.00 × 2, 0.99 × 2, 0.04, 0.03, 0.02 and minority 0.04 × 2, 0.03, 0.01 × 3, 0.00. These 5f orbitals are found without spin–orbit coupling, which would mix them, so the real states are combinations of them.", "The electrons with a U may settle in several states, and this is the lowest that a search found in this cell.", "The band gap is indirect, from the zone-boundary point k = (0, 0, 0.5) to the zone-boundary point k = (0.5, 0.5, 0). Both edges of the gap belong to the majority spin. The least direct gap within one spin lies at the zone-boundary point k = (0, 0, 0.5). Here k is in the reciprocal axes of the conventional cell."]}, "run_times": {"relaxation_and_ground_state": ["The learned potential PET-OMat, first guess at the structure, which DFT may not use (12 atoms): 7 s on 4 vCPUs (AMD EPYC).", "r²SCAN+U single point, 13 runs (spin-polarised): from 26 s (12 atoms, 16 k-points, light settings) to 70 s (12 atoms, 24 k-points) on 4 vCPUs (Intel Xeon), summing to 11 min.", "r²SCAN+U search for the lowest filling of the orbitals, 2 runs (12 atoms, 8 k-points, spin-polarised, light settings): 32 to 56 s each on 4 vCPUs (Intel Xeon).", "r²SCAN+U relaxation, 4 runs (spin-polarised): from 92 s (12 atoms, 108 k-points, 2 steps) to 3.6 min (12 atoms, 24 k-points, 17 steps) on 16 vCPUs (Intel Xeon), summing to 10 min.", "r²SCAN+U single point with band energies, 2 runs (12 atoms, 120 k-points, spin-polarised): 66 s (bands at 48 k-points) and 67 s (bands at 70 k-points) on 16 vCPUs (Intel Xeon).", "r²SCAN+U single point with band energies (12 atoms, 16 k-points, bands at 16 k-points, spin-polarised): 55 s on 4 vCPUs (Intel Xeon).", "r²SCAN+U+SOC single point with band energies, 2 runs (12 atoms, 16 k-points): 2.1 min (bands at 16 k-points) and 8.6 min (with a search for the band edges over many further k-points) on 16 vCPUs (Intel Xeon).", "Together these used 7.1 vCPU-hours."]}}